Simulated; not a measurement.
{"formula": "LiCuVO4", "space_group": "Imma", "property": "the electronic and static permittivities, Born charges and optical vibrations at Γ", "method": {"name": "the dielectric response, starting from the crystal as relaxed in BLYP", "program": "our DFT code", "run_in": "BLYP", "as_run": ["Our DFT code calculated the response to a field and the vibrations at Γ by perturbation theory in BLYP, for the relaxed crystal, in its magnetic order and averaged over that order's domains."], "by_quantity": ["birefringence: BLYP, of the electrons alone, at long wavelengths; in size", "refractive index: BLYP, of the electrons alone, at long wavelengths"], "in_general": "Perturbation theory gives the electronic permittivity and, except in most magnets, the Born charges. Where it can't take the ground state's functional, another stands in. Harmonic vibrations give the ions' part. Against measurements, r²SCAN's electronic permittivity was typically 5% off (HSE06's 2%), at worst 31% high or 66% low, and the top frequency 3%. Across 120 crystals, r²SCAN's static permittivity was typically 4% off below 20, and 21% above. Our DFT code gives the electrons' response and force constants. A repeat uses VASP. Our own scripts take slopes where runs give only forces or Berry phases, impose symmetry and sum rules, find the modes, and apply Gonze and Lee's formulas.", "caveats": ["In our tests r²SCAN's ε∞ was 7% above measurement in GaAs, but 29% in Cu₂O, whose band edge has d states."]}, "notes": ["Our DFT code calculated the response to a field and the vibrations at Γ by perturbation theory in BLYP, for the relaxed crystal, in its magnetic order and averaged over that order's domains."], "caution": "Some of these results are doubtful; see the notes after them.", "structure": {"cell": {"a": 5.559, "b": 5.609, "c": 11.439}, "sites": [["Li", "4c", 0.25, 0.25, 0.25], ["Cu", "4a", 0, 0, 0], ["V", "4e", 0, 0.25, 0.6245], ["O", "8h", 0, 0.0025, 0.7076], ["O", "8i", 0.2353, 0.25, -0.0311]], "relaxed_in": "BLYP", "starting_structure": "a measured one from the Crystallography Open Database"}, "values": {"electronic_permittivity": 5.52, "static_permittivity": 10.5, "refractive_index": 2.348, "birefringence": 0.584, "lowest_optical_vibration_at_Γ_in_cm⁻¹": 103, "highest_vibration_at_Γ_without_the_longitudinal_shift_in_cm⁻¹": 881, "highest_vibration_at_Γ_with_the_longitudinal_shift_in_cm⁻¹": 900}, "notes_on_the_results": {"notes": ["Electronic permittivity ε∞, with the ions held: 6.10 along a, 6.54 along b and 3.90 along c, with a mean of 5.52. Well below the gap and above the vibrations, the mean gives a refractive index of 2.348, and the birefringence is 0.584. In BLYP, whose gaps are usually too narrow, the least direct gap is only 0.70 eV, so the index and the figures that follow from it may be too large. In our tests r²SCAN's ε∞ was 7% above measurement in GaAs, but 29% in Cu₂O, whose band edge has d states.", "Born charges in e, as means over directions: Li +1.36 (principal values +0.77, +1.54 and +1.77), Cu +1.82 (principal values +0.61, +2.35 and +2.50), V +3.72 (principal values +2.62, +3.39 and +5.14), O1 −1.54 (principal values −2.92, −0.90 and −0.80), O2 −1.91 (principal values −4.07, −1.10 and −0.55).", "Static permittivity, with the ions free and the cell held: 11.4 along a, 11.3 along b and 8.96 along c, with a mean of 10.5. Of the 5.03 that the ions add to the mean, 1.30 comes from the vibration at 592 cm⁻¹ (kinetic energy 71% O and 28% V), 1.21 from that at 309 cm⁻¹ (90% Li) and 1.03 from that at 229 cm⁻¹ (84% Li and 14% O). The lowest vibration that adds 0.1 or more is at 159 cm⁻¹ (66% Cu, 18% O and 16% V), and adds 0.14. The polar vibrations' mean frequency, weighted by what each adds and taken over inverse squares, is 315 cm⁻¹. That leaves out those under 159 cm⁻¹, which together add only 0.08.", "Optical vibrations at Γ, without the longitudinal shift, run from 103 to 881 cm⁻¹, and number 39. The lowest one's kinetic energy is 48% O and 42% Cu, and the highest one's 83% O and 17% V. With the field that a long polar wave brings, the highest frequency in any direction is 900 cm⁻¹."], "on_the_method": {"caveats": ["In BLYP, whose gaps are usually too narrow, the least direct gap is only 0.70 eV, so the index and the figures that follow from it may be too large."]}}, "run_times": {"this_calculation": ["Our DFT code, BLYP DFPT Γ-point phonons, permittivity and Born charges with their ground state (28 atoms, 120 k-points, 480-point k-mesh for the field's response in a reduced basis, spin-polarised): 87 min on 32 vCPUs (AMD EPYC)."]}}